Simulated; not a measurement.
{"formula": "SbS24I3", "space_group": "R3m", "property": "Mössbauer parameters", "of": {"nucleus": "121Sb"}, "method": {"name": "r²SCAN+rVV10", "program": "dft", "known_error": "In our tests its isomer shifts missed 16 measured ones by 0.5 mm/s on average, and its quadrupole couplings missed 83 measured ones of various elements, three of them Sb's, by 10% in the median."}, "notes": ["The parameters are for atoms at rest. Velocities are for the γ ray of 37.13 keV. The coupling is eQVzz, for the ground level's tabulated quadrupole moment Q of −543 mb (Stone, IAEA, INDC(NDS)-0833, 2021).", "The isomer shift is against InSb, from the density at the nucleus by a straight line that is fitted to the measured shifts of 16 sites. In our tests that line put InSb itself at +0.47 mm/s, and not at zero. How well it ranks similar crystals hasn't been tested.", "Spin–orbit coupling is left out, which can move the gradients at and beside Sb and I. In our tests it moved some heavy elements' by next to nothing, and Bi's in Bi₂Se₃ by over half.", "The remaining notes are on the crystal's structure and ground state.", "In a crystal of molecules, the gap in r²SCAN+rVV10 was typically 35 to 45% narrower than by G₀W₀ in our tests."], "structure": {"cell": {"a": 24.837, "c": 4.33}, "sites": [["Sb", "3a", 0, 0, 0.0201], ["S", "9b", 0.0914, 0.9086, 0.0435], ["S", "9b", 0.2005, 0.7995, 0.0712], ["S", "18c", 0.039, 0.2131, 0.2747], ["S", "18c", 0.0407, 0.4247, 0.7301], ["S", "18c", 0.1175, 0.3681, 0.3007], ["I", "9b", 0.2777, 0.7223, 0.3591]], "relaxed_in": "r²SCAN+rVV10", "starting_structure": "a measured one from the Crystallography Open Database"}, "values": {"sites": {"Sb": {"isomer_shift_mm_per_s": -5.68, "quadrupole_coupling_mm_per_s": 7.54, "Vzz_1e21_V_per_m2": -17.2, "asymmetry": 0, "Vzz_axis": "along c"}}}, "ground_state": {"method": "r²SCAN+rVV10", "program": "dft", "energy_above_hull_meV_per_atom": 3, "magnetic_order": "none"}, "notes_on_the_results": {"notes": ["By Löwdin's projections, Sb's valence shell holds 1.90 s and 2.53 p electrons, of which the p orbital along the axis of Vzz holds 0.98 electrons, and the two across it 0.77 each on average. These counts move charge from anions to cations, so they compare only between sites with like neighbours, and to about 0.03 electron. In our tests such counts followed large changes of a gradient, but not always those of about 10%. In a few test crystals an s electron was worth about −19 mm/s of shift, and a p electron +1."]}, "run_times": {"this_property": ["r²SCAN+rVV10 single point with electric field gradients (28 atoms, 64 k-points): 34 s on 16 vCPUs (Intel Xeon).", "r²SCAN+rVV10 single point (28 atoms, 64 k-points): 47 s on 16 vCPUs (Intel Xeon).", "Together these used 22 vCPU-minutes."]}}